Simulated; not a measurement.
{"formula": "La4P2Se", "space_group": "R-3m", "property": "electric field gradients and quadrupole couplings", "method": {"name": "r²SCAN+rVV10", "program": "dft", "known_error": "In our tests on 74 crystals, none a known magnet or with a U, 83 quadrupole couplings lay typically 10% from the measured ones, but small ones can be far off, and in four salts with nearly degenerate d orbitals Fe's Mössbauer splittings were mostly 1.6 to 3 times too large."}, "notes": ["The gradients are for atoms at rest. Vzz is the tensor's principal value of largest size. A coupling is the size of eQVzz/h, for the isotope's tabulated quadrupole moment Q (Stone, IAEA, INDC(NDS)-0833, 2021). A site's number counts its element's sites in the structure's order.", "The gradients are those of the magnetic state, whose order, uneven filling of the orbitals or slight distortion can give a site a gradient or an asymmetry that the structure's symmetry forbids. Where it makes a site's atoms differ, the largest is given. An NQR line leaves out the hyperfine field of that order, which would split it.", "The remaining notes are on the crystal's structure and ground state.", "r²SCAN+rVV10 can give a metal moments that are too large, or that the real one lacks, and can choose the wrong order."], "caution": "Some of these results are doubtful; see the notes after them.", "values": {"sites": {"La1": {"Vzz_1e21_V_per_m2": 1.4, "asymmetry": 0.0, "Vzz_axis": "along c", "isotope": "139La", "quadrupole_coupling_size_MHz": 6.97, "highest_NQR_line_MHz": 1.49}, "La2": {"Vzz_1e21_V_per_m2": -0.26, "asymmetry": 0.0, "Vzz_axis": "along c", "isotope": "139La", "quadrupole_coupling_size_MHz": 1.27, "highest_NQR_line_MHz": 0.272}, "P": {"Vzz_1e21_V_per_m2": 0.34, "asymmetry": 0.0}, "Se": {"Vzz_1e21_V_per_m2": -0.58, "asymmetry": 0.0}}}, "structure": {"cell": {"a": 4.232, "c": 41.12}, "sites": [["La", "6c", 0, 0, 0.1269], ["La", "6c", 0, 0, 0.2872], ["P", "6c", 0, 0, 0.42], ["Se", "3a", 0, 0, 0]], "relaxed_in": "r²SCAN+rVV10", "starting_structure": "a calculated one from the Alexandria database"}, "ground_state": {"method": "r²SCAN+rVV10", "program": "dft", "energy_above_hull_meV_per_atom": 46, "magnetic_order": "ferromagnetic", "kind_of_order_is_decided_in_this_method": false}, "notes_on_the_results": {"notes": ["At P and Se, a coarser mesh of k-points may change the gradient by up to a quarter, or by 0.04 × 10²¹ V/m² where it is small.", "The remaining notes are on the crystal's structure and ground state.", "The magnetic order is undecided, since the lowest states are too close to rank with confidence."]}, "run_times": {"this_property": ["r²SCAN+rVV10 single point with electric field gradients, 2 runs (7 atoms, spin-polarised): 53 s (1,024 k-points) and 4.4 min (2,000 k-points) on 16 vCPUs (AMD EPYC)."]}}